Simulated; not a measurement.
{"formula": "K4SnTe2Se2", "space_group": "Pnma", "property": "spin–orbit splittings at the band edges", "method": {"name": "r²SCAN with spin–orbit coupling", "program": "dft", "known_error": "In our tests on 11 semiconductors with no atom heavier than tellurium, r²SCAN's split-off energies were typically 5% under the measured ones (in Carrier and Wei, arXiv:cond-mat/0403409), while its gaps are usually too narrow, and its spin splittings have had only one test against measurement (Sakano et al., arXiv:1205.3005)."}, "notes": ["The bands, and so the gap, were made self-consistent with spin–orbit coupling, with no atom moved.", "The crystal has an inversion, which with time reversal keeps every level twofold, so no band's spins are split.", "The remaining notes are on the crystal's structure and ground state.", "The gap in r²SCAN+rVV10 is typically 20 to 30% too narrow, by our tests.", "With spin–orbit coupling a gap in r²SCAN+rVV10 is usually too narrow, so it needn't be nearer the real one than the gap without."], "caution": "The crystal's structure or ground state is in some doubt; see the notes after the results.", "values": {"r²SCAN_gap_without_the_coupling_eV": 2.0, "r²SCAN_gap_with_the_coupling_eV": 1.88, "valence_top_at": "Γ", "conduction_bottom_at": "Γ", "valence_spin_splitting_meV": 0, "valence_spin_splitting_coefficient_α_eV_Å": 0, "conduction_spin_splitting_meV": 0, "conduction_spin_splitting_coefficient_α_eV_Å": 0}, "structure": {"cell": {"a": 14.754, "b": 10.618, "c": 8.433}, "sites": [["K", "4a", 0, 0, 0], ["K", "4c", 0.0671, 0.25, 0.4777], ["K", "8d", 0.2283, 0.5349, 0.6446], ["Sn", "4c", 0.3389, 0.25, 0.7643], ["Te", "4c", 0.1618, 0.25, 0.877], ["Te", "4c", 0.3325, 0.25, 0.4356], ["Se", "8d", 0.0822, 0.5536, 0.3564]], "relaxed_in": "r²SCAN+rVV10", "starting_structure": "a calculated one from the Materials Project"}, "ground_state": {"method": "r²SCAN+rVV10", "program": "dft", "energy_above_hull_meV_per_atom": 0, "magnetic_order": "none"}, "notes_on_the_results": {"notes": ["Without the coupling, neither edge is a threefold level that lies clear of the other bands, so no split-off energy is given.", "The remaining notes are on the crystal's structure and ground state.", "The ground state's band edges weren't searched for again with spin–orbit coupling, so its gap with that may be too wide."]}, "run_times": {"this_property": ["r²SCAN single point (36 atoms, 8 k-points): 41 s on 4 vCPUs (AMD EPYC).", "r²SCAN single point (36 atoms, 36 k-points): 22 s on 16 vCPUs (AMD EPYC).", "r²SCAN single point with band energies, 2 runs (36 atoms, 8 k-points): 15 s (bands at 5 k-points) and 41 s (bands at 52 k-points) on 16 vCPUs (AMD EPYC).", "r²SCAN+SOC single point with band energies (36 atoms, 8 k-points, with a search for the band edges over many further k-points): 57 s on 16 vCPUs (AMD EPYC).", "Together these used 39 vCPU-minutes."]}}